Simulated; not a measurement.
{"series": "A free film of polar orthorhombic (Pca2₁) HfO2 with (010) faces, 8 layers of cations thick, at its crystal's own lattice, with both faces ended alike", "what_changes": "the ending", "about": "These values are gathered from the members' own records, and the series may have further members that aren't given here. A pair of members is compared in the methods that have both. The methods disagree on it if two put it in opposite orders, each by more than any stated margin, and it's otherwise too close to tell if one is within that margin. Signs are counted likewise. A percentage is null where the mean size is within the margin. Agreement between methods doesn't show that they're right.", "quantities": [{"quantity": "the film's gap, in eV", "methods_and_checks": [{"for": ["bare"], "about": "Single points, in VASP unless another code is named, on r²SCAN+rVV10 structures that the learned potential PET-MAD searched, at 0 K with static nuclei. One-shot HSE06 is HSE06's energy and levels on r²SCAN+rVV10's orbitals, without self-consistency. The crystals' ionisation energies in HSE06, one-shot or self-consistent, against 9 from photoemission on oxides and GaN: 7% off on average (our mark is 10%), and 3 are too large in size; the changes between them are 71% off (mark 50%), and 24 of 27 go the right way. This missed our marks. A search with twice the effort, from another seed, found a lower form, by over 0.02 J/m², in 0 of 40 bare films that keep their phase. The largest gain was 0.00 J/m², or 0% of their mean surface energy. The records give the forms so found, but a film with no such start may have missed as much. One-shot gaps are wider than self-consistent ones by 10% in TiO2, 32% in CeO2, and within 5% of them in our other compounds that had both."}, {"for": ["2 × (H2O taken up) on each face"], "about": "Single points, in VASP unless another code is named, on r²SCAN+rVV10 structures that the learned potential PET-MAD searched, at 0 K with static nuclei. One-shot HSE06 is HSE06's energy and levels on r²SCAN+rVV10's orbitals, without self-consistency. The crystals' ionisation energies in HSE06, one-shot or self-consistent, against 9 from photoemission on oxides and GaN: 7% off on average (our mark is 10%), and 3 are too large in size; the changes between them are 71% off (mark 50%), and 24 of 27 go the right way. This missed our marks. A search with twice the effort, from another seed, found a lower form, by over 0.02 J/m², in 3 of 34 films with an ending or moved ions that keep their phase. The largest gain was 0.09 J/m², or 8% of their mean surface energy. The records give the forms so found, but a film with no such start may have missed as much. With hydrogen on the faces, the levels depend on which of several nearly tied arrangements is lowest. In 33 of our first 94 watered films with several forms, those within 0.1 eV of each other differed by over 0.5 eV in the vacuum's step, and by up to 1.9 eV, or 30% of an ionisation energy. One-shot gaps are wider than self-consistent ones by 10% in TiO2, 32% in CeO2, and within 5% of them in our other compounds that had both."}, {"for": ["2 × (O replaced by 2 F) on each face"], "about": "Single points, in VASP unless another code is named, on r²SCAN+rVV10 structures that the learned potential PET-MAD searched, at 0 K with static nuclei. One-shot HSE06 is HSE06's energy and levels on r²SCAN+rVV10's orbitals, without self-consistency. The crystals' ionisation energies in HSE06, one-shot or self-consistent, against 9 from photoemission on oxides and GaN: 7% off on average (our mark is 10%), and 3 are too large in size; the changes between them are 71% off (mark 50%), and 24 of 27 go the right way. This missed our marks. A search with twice the effort, from another seed, found a lower form, by over 0.02 J/m², in 3 of 34 films with an ending or moved ions that keep their phase. The largest gain was 0.09 J/m², or 8% of their mean surface energy. The records give the forms so found, but a film with no such start may have missed as much. One-shot gaps are wider than self-consistent ones by 10% in TiO2, 32% in CeO2, and within 5% of them in our other compounds that had both."}], "members": [{"member": "bare", "note": "A film that we count as having left this phase is 0.14 J/m² lower in r²SCAN+rVV10. Any faces with which it leaves its phase are passed over, so its faces needn't be those that it has at other thicknesses.", "r²SCAN+rVV10": 4.31, "one-shot HSE06": 5.49, "HSE06": 5.39}, {"member": "2 × (H2O taken up) on each face", "note": "The bare film that its change counts from is only metastable, 0.14 J/m² over one that has left the phase, in r²SCAN+rVV10.", "r²SCAN+rVV10": 5.04, "one-shot HSE06": 6.31, "HSE06": 6.21}, {"member": "2 × (O replaced by 2 F) on each face", "note": "It lies on another cut of the crystal than the one that breaks the fewest bonds, on which it ended higher or left its phase. Like films may lie on either cut, and a difference between them can be mainly due to that. The bare film that its change counts from lies on another cut of the crystal, so that change includes rearranging the film from one cut to the other. The bare film that its change counts from is only metastable, 0.14 J/m² over one that has left the phase, in r²SCAN+rVV10.", "r²SCAN+rVV10": 5.04, "one-shot HSE06": 6.31, "HSE06": 6.22}], "agreement": {"margin": 0.05, "all methods": {"on_each_member's_sign": {"agree": 3, "disagree": 0}, "on_each_pair's_order": {"agree": 2, "disagree": 0, "too_close_to_tell": 1}}, "one-shot HSE06 against r²SCAN+rVV10": {"on_each_member's_sign": {"agree": 3, "disagree": 0}, "on_each_pair's_order": {"agree": 2, "disagree": 0, "too_close_to_tell": 1}, "mean_difference": 1.24, "mean_absolute_difference_as_percent_of_the_mean_size": 25.9, "mean_absolute_difference_in_changes_between_members_as_percent_of_their_mean_size": 12.3}, "HSE06 against r²SCAN+rVV10": {"on_each_member's_sign": {"agree": 3, "disagree": 0}, "on_each_pair's_order": {"agree": 2, "disagree": 0, "too_close_to_tell": 1}, "mean_difference": 1.14, "mean_absolute_difference_as_percent_of_the_mean_size": 23.8, "mean_absolute_difference_in_changes_between_members_as_percent_of_their_mean_size": 13.7}}}, {"quantity": "the crystal's ionisation energy through the film's faces, as their mean, in eV", "methods_and_checks": [{"for": ["bare"], "about": "Single points, in VASP unless another code is named, on r²SCAN+rVV10 structures that the learned potential PET-MAD searched, at 0 K with static nuclei. One-shot HSE06 is HSE06's energy and levels on r²SCAN+rVV10's orbitals, without self-consistency. The crystals' ionisation energies in HSE06, one-shot or self-consistent, against 9 from photoemission on oxides and GaN: 7% off on average (our mark is 10%), and 3 are too large in size; the changes between them are 71% off (mark 50%), and 24 of 27 go the right way. This missed our marks. A search with twice the effort, from another seed, found a lower form, by over 0.02 J/m², in 0 of 40 bare films that keep their phase. The largest gain was 0.00 J/m², or 0% of their mean surface energy. The records give the forms so found, but a film with no such start may have missed as much. One-shot gaps are wider than self-consistent ones by 10% in TiO2, 32% in CeO2, and within 5% of them in our other compounds that had both."}, {"for": ["2 × (H2O taken up) on each face"], "about": "Single points, in VASP unless another code is named, on r²SCAN+rVV10 structures that the learned potential PET-MAD searched, at 0 K with static nuclei. One-shot HSE06 is HSE06's energy and levels on r²SCAN+rVV10's orbitals, without self-consistency. The crystals' ionisation energies in HSE06, one-shot or self-consistent, against 9 from photoemission on oxides and GaN: 7% off on average (our mark is 10%), and 3 are too large in size; the changes between them are 71% off (mark 50%), and 24 of 27 go the right way. This missed our marks. A search with twice the effort, from another seed, found a lower form, by over 0.02 J/m², in 3 of 34 films with an ending or moved ions that keep their phase. The largest gain was 0.09 J/m², or 8% of their mean surface energy. The records give the forms so found, but a film with no such start may have missed as much. With hydrogen on the faces, the levels depend on which of several nearly tied arrangements is lowest. In 33 of our first 94 watered films with several forms, those within 0.1 eV of each other differed by over 0.5 eV in the vacuum's step, and by up to 1.9 eV, or 30% of an ionisation energy. One-shot gaps are wider than self-consistent ones by 10% in TiO2, 32% in CeO2, and within 5% of them in our other compounds that had both."}, {"for": ["2 × (O replaced by 2 F) on each face"], "about": "Single points, in VASP unless another code is named, on r²SCAN+rVV10 structures that the learned potential PET-MAD searched, at 0 K with static nuclei. One-shot HSE06 is HSE06's energy and levels on r²SCAN+rVV10's orbitals, without self-consistency. The crystals' ionisation energies in HSE06, one-shot or self-consistent, against 9 from photoemission on oxides and GaN: 7% off on average (our mark is 10%), and 3 are too large in size; the changes between them are 71% off (mark 50%), and 24 of 27 go the right way. This missed our marks. A search with twice the effort, from another seed, found a lower form, by over 0.02 J/m², in 3 of 34 films with an ending or moved ions that keep their phase. The largest gain was 0.09 J/m², or 8% of their mean surface energy. The records give the forms so found, but a film with no such start may have missed as much. One-shot gaps are wider than self-consistent ones by 10% in TiO2, 32% in CeO2, and within 5% of them in our other compounds that had both."}], "members": [{"member": "bare", "note": "A film that we count as having left this phase is 0.14 J/m² lower in r²SCAN+rVV10. Any faces with which it leaves its phase are passed over, so its faces needn't be those that it has at other thicknesses.", "r²SCAN+rVV10": 7.82, "one-shot HSE06": 8.58, "HSE06": 8.57}, {"member": "2 × (H2O taken up) on each face", "note": "The bare film that its change counts from is only metastable, 0.14 J/m² over one that has left the phase, in r²SCAN+rVV10.", "r²SCAN+rVV10": 7.26, "one-shot HSE06": 8.02, "HSE06": 8.05}, {"member": "2 × (O replaced by 2 F) on each face", "note": "It lies on another cut of the crystal than the one that breaks the fewest bonds, on which it ended higher or left its phase. Like films may lie on either cut, and a difference between them can be mainly due to that. The bare film that its change counts from lies on another cut of the crystal, so that change includes rearranging the film from one cut to the other. The bare film that its change counts from is only metastable, 0.14 J/m² over one that has left the phase, in r²SCAN+rVV10.", "r²SCAN+rVV10": 8.04, "one-shot HSE06": 8.79, "HSE06": 8.85}], "agreement": {"margin": 0.05, "all methods": {"on_each_member's_sign": {"agree": 3, "disagree": 0}, "on_each_pair's_order": {"agree": 3, "disagree": 0}}, "one-shot HSE06 against r²SCAN+rVV10": {"on_each_member's_sign": {"agree": 3, "disagree": 0}, "on_each_pair's_order": {"agree": 3, "disagree": 0}, "mean_difference": 0.757, "mean_absolute_difference_as_percent_of_the_mean_size": 9.8, "mean_absolute_difference_in_changes_between_members_as_percent_of_their_mean_size": 1.3}, "HSE06 against r²SCAN+rVV10": {"on_each_member's_sign": {"agree": 3, "disagree": 0}, "on_each_pair's_order": {"agree": 3, "disagree": 0}, "mean_difference": 0.783, "mean_absolute_difference_as_percent_of_the_mean_size": 10.2, "mean_absolute_difference_in_changes_between_members_as_percent_of_their_mean_size": 7.7}}}, {"quantity": "the mean surface stress, in N/m", "methods_and_checks": [{"for": ["bare"], "about": "Single points, in VASP unless another code is named, on r²SCAN+rVV10 structures that the learned potential PET-MAD searched, at 0 K with static nuclei. One-shot HSE06 is HSE06's energy and levels on r²SCAN+rVV10's orbitals, without self-consistency. It hasn't been checked against measurements. A search with twice the effort, from another seed, found a lower form, by over 0.02 J/m², in 0 of 40 bare films that keep their phase. The largest gain was 0.00 J/m², or 0% of their mean surface energy. The records give the forms so found, but a film with no such start may have missed as much."}, {"for": ["2 × (H2O taken up) on each face", "2 × (O replaced by 2 F) on each face"], "about": "Single points, in VASP unless another code is named, on r²SCAN+rVV10 structures that the learned potential PET-MAD searched, at 0 K with static nuclei. One-shot HSE06 is HSE06's energy and levels on r²SCAN+rVV10's orbitals, without self-consistency. It hasn't been checked against measurements. A search with twice the effort, from another seed, found a lower form, by over 0.02 J/m², in 3 of 34 films with an ending or moved ions that keep their phase. The largest gain was 0.09 J/m², or 8% of their mean surface energy. The records give the forms so found, but a film with no such start may have missed as much."}], "members": [{"member": "bare", "note": "A film that we count as having left this phase is 0.14 J/m² lower in r²SCAN+rVV10. Any faces with which it leaves its phase are passed over, so its faces needn't be those that it has at other thicknesses.", "r²SCAN+rVV10": -0.51}, {"member": "2 × (H2O taken up) on each face", "note": "The bare film that its change counts from is only metastable, 0.14 J/m² over one that has left the phase, in r²SCAN+rVV10.", "r²SCAN+rVV10": -1.48}, {"member": "2 × (O replaced by 2 F) on each face", "note": "It lies on another cut of the crystal than the one that breaks the fewest bonds, on which it ended higher or left its phase. Like films may lie on either cut, and a difference between them can be mainly due to that. The bare film that its change counts from lies on another cut of the crystal, so that change includes rearranging the film from one cut to the other. The bare film that its change counts from is only metastable, 0.14 J/m² over one that has left the phase, in r²SCAN+rVV10.", "r²SCAN+rVV10": 0.58}]}, {"quantity": "the polar shift in the film's middle, as a percentage of the crystal's", "methods_and_checks": [{"for": ["bare"], "about": "Single points, in VASP unless another code is named, on r²SCAN+rVV10 structures that the learned potential PET-MAD searched, at 0 K with static nuclei. One-shot HSE06 is HSE06's energy and levels on r²SCAN+rVV10's orbitals, without self-consistency. It hasn't been checked against measurements. A search with twice the effort, from another seed, found a lower form, by over 0.02 J/m², in 0 of 40 bare films that keep their phase. The largest gain was 0.00 J/m², or 0% of their mean surface energy. The records give the forms so found, but a film with no such start may have missed as much."}, {"for": ["2 × (H2O taken up) on each face"], "about": "Single points, in VASP unless another code is named, on r²SCAN+rVV10 structures that the learned potential PET-MAD searched, at 0 K with static nuclei. One-shot HSE06 is HSE06's energy and levels on r²SCAN+rVV10's orbitals, without self-consistency. It hasn't been checked against measurements. A search with twice the effort, from another seed, found a lower form, by over 0.02 J/m², in 3 of 34 films with an ending or moved ions that keep their phase. The largest gain was 0.09 J/m², or 8% of their mean surface energy. The records give the forms so found, but a film with no such start may have missed as much. With hydrogen on the faces, the levels depend on which of several nearly tied arrangements is lowest. In 33 of our first 94 watered films with several forms, those within 0.1 eV of each other differed by over 0.5 eV in the vacuum's step, and by up to 1.9 eV, or 30% of an ionisation energy."}, {"for": ["2 × (O replaced by 2 F) on each face"], "about": "Single points, in VASP unless another code is named, on r²SCAN+rVV10 structures that the learned potential PET-MAD searched, at 0 K with static nuclei. One-shot HSE06 is HSE06's energy and levels on r²SCAN+rVV10's orbitals, without self-consistency. It hasn't been checked against measurements. A search with twice the effort, from another seed, found a lower form, by over 0.02 J/m², in 3 of 34 films with an ending or moved ions that keep their phase. The largest gain was 0.09 J/m², or 8% of their mean surface energy. The records give the forms so found, but a film with no such start may have missed as much."}], "members": [{"member": "bare", "note": "A film that we count as having left this phase is 0.14 J/m² lower in r²SCAN+rVV10. Any faces with which it leaves its phase are passed over, so its faces needn't be those that it has at other thicknesses.", "r²SCAN+rVV10": 102.0}, {"member": "2 × (H2O taken up) on each face", "note": "The bare film that its change counts from is only metastable, 0.14 J/m² over one that has left the phase, in r²SCAN+rVV10.", "r²SCAN+rVV10": 102.0}, {"member": "2 × (O replaced by 2 F) on each face", "note": "It lies on another cut of the crystal than the one that breaks the fewest bonds, on which it ended higher or left its phase. Like films may lie on either cut, and a difference between them can be mainly due to that. The bare film that its change counts from lies on another cut of the crystal, so that change includes rearranging the film from one cut to the other. The bare film that its change counts from is only metastable, 0.14 J/m² over one that has left the phase, in r²SCAN+rVV10.", "r²SCAN+rVV10": 99.0}]}]}